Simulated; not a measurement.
{"formula": "CoMnO3", "space_group": "C2/m", "property": "refractive index and optical absorption", "method": {"name": "r²SCAN+U by independent particles, moved to HSE06's gap, without excitons, local fields, phonons or spin–orbit coupling", "program": "dft", "known_error": "We have no test on magnets, and in our tests on 54 other crystals with direct gaps over 1.2 eV, it missed the refractive index measured below the gap by 3% on average."}, "notes": ["In a magnet one shift for all transitions is crude, and those within an ion's own shell, which colour many such crystals, are missing.", "The onsets share the error of HSE06's gap. In our tests on 44 magnetic insulators of 3d metals, HSE06 missed the measured gap, mostly an edge of absorption, by 0.7 eV on average, and was usually too wide.", "Coordinates of k are in the reciprocal axes of the conventional cell.", "The remaining notes are on the crystal's structure and ground state.", "In our tests on oxides, the gap in r²SCAN with a U missed measured ones by 0.5 eV on average, and was about as often too wide as too narrow.", "r²SCAN+U can choose the wrong magnetic order, or give one to a crystal that really has none."], "caution": "Some of these results are doubtful; see the notes after them.", "structure": {"cell": {"a": 10.761, "b": 2.902, "c": 6.707, "beta": 106.61}, "sites": [["Co", "4i", 0.1366, 0, 0.3484], ["Mn", "4i", 0.3437, 0, 0.1756], ["O", "4i", 0.0444, 0, 0.8037], ["O", "4i", 0.2901, 0, 0.87], ["O", "4i", 0.3426, 0, 0.4447]], "relaxed_in": "r²SCAN+U (U = 2.3 eV on Co and 1.7 eV on Mn)", "starting_structure": "a calculated one from the Materials Project"}, "values": {"refractive_index_at_long_wavelengths": 2.6, "electronic_permittivity": 6.74, "refractive_index_at_589_nm": 3.09, "refractive_index_at_589_nm_by_polarisation": {"at 8° from a": 2.87, "along b": 3.13, "nearly perpendicular to the ab plane": 3.26}, "birefringence_at_long_wavelengths": 0.15, "birefringence_at_589_nm": 0.383, "abbe_number": null, "onset_of_direct_absorption_at_1_per_μm_eV": 2.07, "onset_above_band_gap_eV": 0.18, "onset_of_direct_absorption_at_10_per_μm_eV": 2.5, "direct_absorption_at_589_nm_per_μm": 1.9, "efficiency_of_an_ideal_solar_cell_0.5_μm_thick_by_direct_absorption_percent": 18.9}, "ground_state": {"method": "r²SCAN+U", "program": "dft", "energy_above_hull_meV_per_atom": 85, "magnetic_order": "ferrimagnetic"}, "notes_on_the_results": {"notes": ["Every transition is moved up by 0.79 eV, which makes the least direct gap 2.06 eV, as in HSE06. The band gap in HSE06 is 1.89 eV, and without phonons nothing is absorbed between the two.", "The transition across r²SCAN+U's least direct gap, at a point near k = (0.99, 0.39, −0.5), is weak: its Kane energy 2|p|²/m is 0.05 eV, as a mean over polarisations. No transition at that point up to 3.0 eV higher has a mean Kane energy of 1 eV.", "Some polarisation reaches 1 per μm at 2.06 eV, and at 2.18 eV all of them do, a spread of 0.13 eV. The first polarisation lies at 47° from c and the last at 7° from a, 67° apart.", "Up to 9 eV, the mean ε₂, smoothed by 0.1 eV, has peaks of 7.2 at 4.2 eV and 8.3 at 5.6 eV.", "Light of 589 nm lies above the direct gap, so the index there is the real part of a complex one, which we haven't tested and which can change fast with the wavelength. The mean index rises by 0.1629 from 656 to 486 nm, for an Abbe number of 12.9, which doesn't count, since the crystal absorbs at or near those wavelengths.", "Sunlight (AM1.5G) offers 17.2 mA/cm² above the band gap of 1.89 eV, of which a film 500 nm thick on a mirror, with no reflection at its front, absorbs 12.9 by direct transitions. With only the radiative loss of a perfect absorber with that gap, a film's efficiency would be 18.9%.", "The remaining notes are on the crystal's structure and ground state.", "The crystal's relaxation began in space group P-1 with 10 atoms in the primitive cell, and ended within 0.03 Å of the higher symmetry of space group C2/m.", "The crystal lies 85 meV per atom above another structure of this formula, one from the Materials Project in space group R-3."]}, "run_times": {"this_property": ["HSE06 single point with band energies (10 atoms, 84 k-points, bands at 13 k-points, spin-polarised): 24 s on 16 vCPUs (AMD EPYC).", "r²SCAN+U single point with independent-particle optics, 2 runs (10 atoms, 432 k-points, spin-polarised): 65 s (1 k-point for the optics, 33 empty bands) and 7.8 min (46 empty bands, k·p interpolation between the k-points) on 16 vCPUs (AMD EPYC).", "Together these used 2.5 vCPU-hours."]}}